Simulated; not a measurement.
{"formula": "YWN3", "space_group": "R3c", "property": "second-order optical susceptibility", "method": {"name": "r²SCAN perturbation theory to third order, for the electrons at low frequency with the ions held", "program": "The DFT code, with our own scripts for the figures over directions", "known_error": "In our tests on 17 crystals with gaps over 1.5 eV in r²SCAN, a main entry was typically 15% from the one measured with infrared light and at worst 3 times it, in NaNO₂, and small entries were far rougher."}, "notes": ["The response has local fields but no excitons, and keeps r²SCAN's own gap, which is about 2.0 eV on its k-mesh, though a mesh can miss the band edges.", "d is half of χ⁽²⁾, in Voigt's notation with x along a and z along c. Symmetry, and Kleinman's at low frequency, gives the entries that aren't listed, and all change sign in the inverted crystal.", "A powder's d is Kurtz and Perry's root mean square over orientations, which ignores phase matching. The largest d is a size, without its sign.", "The values leave out spin–orbit coupling.", "The remaining notes are on the crystal's structure and ground state.", "The gap in r²SCAN is typically 20 to 30% too narrow, by our tests.", "With spin–orbit coupling a gap in r²SCAN is usually too narrow, so it needn't be nearer the real one than the gap without."], "caution": "The crystal's structure or ground state is in some doubt; see the notes after the results.", "structure": {"cell": {"a": 5.544, "c": 13.78}, "sites": [["Y", "6a", 0, 0, 0], ["W", "6a", 0, 0, 0.2412], ["N", "18b", 0.0857, 0.3364, 0.3018]], "relaxed_in": "r²SCAN", "starting_structure": "a calculated one from the Materials Project"}, "values": {"powder_d_pm_per_V": 48.6, "largest_d_with_pump_and_harmonic_polarised_alike_pm_per_V": 82.5, "light_polarised_for_that_d": "along c", "d_pm_per_V": {"d33": -82.5, "d31": -25.2, "d22": -2.44}, "refractive_indices_for_light_polarised": {"across c": 3.433, "along c": 2.988}, "miller_ratio_pm_per_V": 0.051}, "ground_state": {"method": "r²SCAN", "program": "dft", "energy_above_hull_meV_per_atom": 46, "magnetic_order": "none"}, "notes_on_the_results": {"notes": ["Miller's ratio is the powder's d over the cube of the mean linear susceptibility. The run bounds its own numerical error at 0.07 pm/V in an entry of d.", "The remaining notes are on the crystal's structure and ground state.", "The crystal lies 46 meV per atom above another structure of this formula, one from our own calculations in space group Pnma."]}, "run_times": {"this_property": ["r²SCAN DFPT Raman tensors and χ⁽²⁾ with their ground state (10 atoms, 4×4×4 k-mesh, 7×7×7 k-mesh for the density and further k-points of its own for the field's response): 2.3 min on 16 vCPUs (Intel Xeon)."]}}